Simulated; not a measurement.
{"formula": "Cs3KTc2O8", "space_group": "C2/m", "property": "magnetic ground state among collinear orders", "method": {"name": "r²SCAN", "program": "dft", "known_error": "On insulators without a U in our tests, it told rightly whether a magnet has a net moment or is an antiferromagnet in 124 of 135, missed measured ordered moments by 0.4 μB on average, and gave an order to 9 of 22 that really have none. Its competing phases and elements may have used any of our builds. Put on one zero, their energies agreed within 0.13 meV per atom in nine of ten, but about one magnetic run in fifty ended in another state."}, "notes": ["The moments are spins alone, and a site's is that within a sphere whose radius is about 0.4 of its atom's shortest bond. That holds only a third to three quarters of a 4d or 5d ion's spin.", "A label such as O2 counts that element's sites, in the structure's order."], "caution": "Some of these results are doubtful; see the notes after them.", "structure": {"cell": {"a": 11.128, "b": 6.459, "c": 8.382, "beta": 90.25}, "sites": [["Cs", "2a", 0, 0, 0], ["Cs", "4i", 0.3335, 0, 0.3388], ["K", "2c", 0, 0, 0.5], ["Tc", "4i", 0.3327, 0, 0.7852], ["O", "4i", 0.1828, 0, 0.7098], ["O", "4i", 0.3227, 0, 0.9929], ["O", "8j", 0.0915, 0.2823, 0.2956]], "relaxed_in": "r²SCAN", "starting_structure": "a calculated one from the Alexandria database"}, "values": {"magnetic_order": "ferromagnetic", "kind_of_order_is_decided_in_this_method": false, "net_moment_μB_per_formula_unit": 2.0, "magnetisation_T": 0.077, "site_moments_μB": {"Tc": 0.41, "O2": 0.05, "O3": 0.06, "O1": 0.09}, "list_of_orders_from_another_structure_or_filling": [{"order": "spins opposed in none of the Tc–Tc pairs at 5.18 Å and all at 6.05 Å", "energy_meV_per_magnetic_atom": -0.2}, {"order": "parallel spins", "energy_meV_per_magnetic_atom": 0}, {"order": "spins opposed in 1/3 of the Tc–Tc pairs at 5.18 Å and none at 6.05 Å", "energy_meV_per_magnetic_atom": 0.3}, {"order": "spins opposed in all of the Tc–Tc pairs at 5.18 Å and all at 6.05 Å", "energy_meV_per_magnetic_atom": 0.4}]}, "ground_state": {"method": "r²SCAN", "program": "dft", "energy_above_hull_meV_per_atom": 0}, "notes_on_the_results": {"notes": ["By their coarse meshes of k-points, the list's energies can be several meV off.", "The runs in the list of orders had another structure, spin state or filling of the orbitals than the ground state, so their energies don't measure the coupling of its spins.", "The lowest orders that were compared lie within 1 meV per magnetic atom of each other, so in this method the crystal would order only below about 10 K, if at all, unless other pairs of spins couple more strongly.", "The crystal's relaxation began in space group P-3m1 with 14 atoms in the primitive cell, and didn't keep that symmetry.", "The magnetic order is undecided, since the lowest states are too close to rank with confidence. One of them has opposed spins and no net moment, and the values are for another.", "No state is clearly lower than this one, of those found from 17 collinear starts. The list's distances and energies, per Tc, are from rougher runs with fewer k-points, on one structure close to the final one. With the two compared states relaxed and with the full k-points, the best other state lies 0.2 meV per Tc lower. That is so slight that parallel spins are shown by convention. The list leaves out further states, from +0.6 up.", "The starting structure's symmetry leaves electrons in a partly filled degenerate level, so strains that split it were tried too, and led to this state.", "Parallel spins gain 62 meV per Tc on leaving the crystal's symmetry, under which the electrons share a degenerate level's orbitals equally. That comes from filling some of those orbitals rather than others, together with the distortion, and mostly from the filling if the atoms hardly move.", "Without a U, the gap in r²SCAN of a compound with moments on an open d shell can be several times too narrow."]}}